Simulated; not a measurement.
{"formula": "CaMgSiO4", "space_group": "Pnma", "property": "a first look at the mean thermal expansion and, from orthorhombic up, each axis's", "method": {"name": "quasi-harmonic phonons in a learned potential, starting from the crystal as relaxed in r²SCAN", "program": "the learned potential PET-MAD", "settings": {"potential": "PET-MAD"}, "run_in": "PET-MAD", "by_quantity": ["bulk modulus: PET-MAD, Reuss's bound at 300 K, on a structure that the potential relaxed and DFT didn't", "Grüneisen parameter: PET-MAD, quasi-harmonic to first order, on a structure that the potential relaxed and DFT didn't, at 300 K", "heat capacity: PET-MAD, quasi-harmonic to first order, at constant pressure, on a structure that the potential relaxed and DFT didn't, at 300 K", "linear thermal expansion: PET-MAD, quasi-harmonic to first order, on a structure that the potential relaxed and DFT didn't, at 300 K; a mean over directions", "mean linear thermal expansion: PET-MAD, quasi-harmonic to first order, on a structure that the potential relaxed and DFT didn't; a mean over directions"], "in_general": "The potential, not DFT, relaxes the crystal, whose phonons are calculated with it pulled and pushed. Grüneisen's relation gives the expansion, at the volume of 0 K. A potential's phonons can change erratically with strain. Which axis expands most is often wrong. The potential gives the forces and stresses. Our own scripts relax the crystal and take its compliance and force constants by finite differences, phonopy interpolates those, and the scripts sum over the modes.", "caveats": ["The phonons are on a dense mesh, with the crystal pulled and pushed a little. The axes are those of its cell in Pnma, with a = 11.10, b = 6.37 and c = 4.81 Å. The values along them are very unsure: the length of our pulls alone can part two equivalent directions by 10 × 10⁻⁶/K, as it did when hcp Zr was treated as orthorhombic. It leaves out electrons, spins, defects, melting and other changes of phase, and any anharmonicity beyond the modes' shift with strain.", "This first-order formula was chosen here over the full quasi-harmonic one because it matched measured expansions better, and this crystal may have been among those compared."]}, "values": {"mean_linear_thermal_expansion_at_300_K_by_a_learned_potential_in_10⁻⁶/K": 9.8, "mean_linear_thermal_expansion_from_300_to_1000_K_by_a_learned_potential_in_10⁻⁶/K": 11.6, "mean_Grüneisen_parameter_at_300_K_by_a_learned_potential": 1.25, "thermal_pressure_coefficient_at_300_K_by_a_learned_potential_in_MPa/K": 2.98, "Reuss_bulk_modulus_at_300_K_by_a_learned_potential_in_GPa": "99.5 (and 105.5 at 0 K without vibrations)", "heat_capacity_at_constant_pressure_at_300_K_by_a_learned_potential_in_J/(K·mol_of_atoms)": 17.8, "thermal_expansion_along_a_at_300_K_by_a_learned_potential_in_10⁻⁶/K": 9.5, "thermal_expansion_along_b_at_300_K_by_a_learned_potential_in_10⁻⁶/K": 12.8, "thermal_expansion_along_c_at_300_K_by_a_learned_potential_in_10⁻⁶/K": 7.1}, "structure": {"cell": {"a": 11.091, "b": 6.366, "c": 4.815}, "sites": [["Ca", "4c", 0.2236, 0.25, 0.4777], ["Mg", "4a", 0, 0, 0], ["Si", "4c", 0.4194, 0.25, 0.911], ["O", "4c", 0.0518, 0.25, 0.7476], ["O", "4c", 0.4232, 0.25, 0.2469], ["O", "8d", 0.1469, 0.5448, 0.2723]], "relaxed_in": "r²SCAN", "starting_structure": "a measured one from the Crystallography Open Database"}, "notes_on_the_results": {"notes": ["Thermal expansion, quasi-harmonic to first order, in the learned potential PET-MAD, which learned r²SCAN. The potential itself relaxed the crystal, to 12.14 Å³ per atom, and every value here is for that structure, which DFT didn't relax. The phonons are on a dense mesh, with the crystal pulled and pushed a little. The axes are those of its cell in Pnma, with a = 11.10, b = 6.37 and c = 4.81 Å. The values along them are very unsure: the length of our pulls alone can part two equivalent directions by 10 × 10⁻⁶/K, as it did when hcp Zr was treated as orthorhombic. It leaves out electrons, spins, defects, melting and other changes of phase, and any anharmonicity beyond the modes' shift with strain.", "At 300 K the mean linear coefficient is 9.8 × 10⁻⁶/K: 9.5 along a, 12.8 along b and 7.1 along c. The mean coefficient is 3.6 at 100 K, 7.8 at 200 K, 10.8 at 400 K, 11.4 at 500 K, 11.9 at 700 K and 12.3 at 1000 K, and averages 11.6 from 300 to 1000 K. The modes and the stiffness are kept as at 0 K, so a real crystal's coefficient usually rises further when hot.", "At 300 K the coefficient is the mean Grüneisen parameter, 1.25, times the heat capacity, 2.39 J/(K cm³), over three times the bulk modulus, 101.5 GPa by Reuss's bound, all at the volume that zero-point motion gives at 0 K. The first two multiply to the thermal pressure coefficient, by which the pressure rises at fixed volume: 2.98 MPa/K.", "The lowest third of the modes, at 192 cm⁻¹ on average and with 39% of their kinetic energy on O, have a Grüneisen parameter of 1.36, and add 4.7 × 10⁻⁶/K to the mean coefficient. For the middle third (363 cm⁻¹, 60% on O) those are 1.46 and 4.2, and for the highest (728 cm⁻¹, 72% on O) 0.60 and 0.9.", "If the cell were held, the thermal pressure would grow by 2.74 along a, 3.44 along b and 2.89 along c, in MPa/K. The compliances that turn that into strain, at the volume of 0 K, are S₁₁ = 8.96, S₂₂ = 7.50, S₃₃ = 5.44, S₁₂ = −3.24, S₁₃ = −1.35 and S₂₃ = −1.43 per TPa.", "Zero-point motion changes the static crystal's volume by +0.97%, and warming to 300 K by a further +0.48%. That takes the bulk modulus from the static crystal's 105.5 GPa to 99.5. The heat capacity at 300 K is 17.6 J/(K·mol of atoms) at constant volume, and 17.8 at constant pressure."]}, "run_times": {"this_calculation": ["The learned potential PET-MAD, relaxation (28 atoms): 19 s on 4 vCPUs (AMD EPYC).", "The learned potential PET-MAD, relaxation, and quasi-harmonic phonons in supercells (28-atom unit cell): 9.4 min on 4 vCPUs (Intel Xeon).", "Together these used 39 vCPU-minutes."]}}